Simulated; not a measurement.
{"film": "amorphous In–Ga–Zn oxide (In:Ga:Zn = 3:2:1)", "defect": "one added H", "method": "Plane-wave PAW DFT in VASP 6.6.1, with the potentials In_d, Ga_d_GW, Zn, O and H, at 450 eV, in a periodic amorphous cell of about 72 metal atoms, made self-consistent at the one k-point (¼, ¼, ¼). Each run begins with a rough one in PBEsol, which in a charged cell gives a BRMIX warning, as it starts from neutral atoms. Every run is a single point at a structure that r²SCAN relaxed in our DFT code, in a cell that a learned potential had quenched. A defect's structure is a minimum from a search about one site. It needn't be the lowest there, nor its charge the stable one. The cell has one defect for about 100 O, and a uniform background cancels any charge. Its O are matched to the perfect film's by the least movement, which also names any vacant site, and a distance from the defect is from the nearest of that site and its H. r²SCAN and LAK are meta-GGAs, and HSE06 is a screened hybrid. A quadrupole coupling, as NMR sees it, is C_Q = eQV_zz/h, where V_zz is the largest principal value in size of the electric field gradient at the nucleus, with the atoms at rest and no spin. η is that tensor's asymmetry, from 0 to 1, and near 1 the sign of C_Q means little. Q is 2.85783 for ²H, −25.58 for ¹⁷O, 772 for ¹¹⁵In, 107 for ⁷¹Ga and 122 for ⁶⁷Zn, in mb (Pyykkö, Mol. Phys. 116, 1328, 2018), the last good to 8%. The cores are frozen, so their polarisation is left out. The atoms described are any H, any hydroxyl's O, the nearest metal to any H on metal and, where electrons are trapped, the nearby metal or pair of metals whose spheres gain most s electrons in r²SCAN. Beside an H, those must also match the metals that hold the electrons in our DFT code. If that leaves no O or no metal, the most changed one is added, which is that within 4 Å whose 1s level the defect moves most, up or down. In, Ga and Zn count as bonded to O within 2.65, 2.35 and 2.5 Å, and to H within 2.45, 2.2 and 2.25, and H to O within 1.3.", "film's_making": "The film is modelled by 8 cubic, periodic and stoichiometric cells of 174 atoms, with no surface and no hydrogen of their own. A learned potential cooled each from a melt, at 10 K/ps from 1,900 to 700 K, at no pressure. r²SCAN relaxed the cells to zero pressure, though a cube keeps a shear stress of about 1 GPa, and aged them: it put a vacancy (neutral, and +2) or a proton at each O, or a hydride beside each metal atom, relaxed, undid that and relaxed again, and kept any form that was over 0.04 eV lower with no O–O or metal–metal bond. A wider search can still find lower ones. A sputtered or ALD film isn't made so, and its structure may differ.", "known_errors": "Against PySCF's r²SCAN with all electrons in 11 small molecules, the gradients at In, Ga and Zn were on average 10 to 12% too small with the usual potentials, and 2 to 4% with semicore ones, which free the next s and p shells. With either they were about 4% too small at O, and 3% too large at H. In four cells of amorphous InGaZnO₄, semicore potentials raised In's by 10%, Ga's by 9% and Zn's by 4%. No value here is corrected for that. In five defects' cells with the usual potentials, a cutoff of 600 eV or four k-points moved an element's in r²SCAN by under 1% on average. No larger cell was tried, and no second code has repeated a film.", "lab_check": "Against seven measured couplings of Zn, Ga and O in crystalline oxides and hydroxides, r²SCAN's median miss was 20%, which misses our bar of 15%, LAK's 20% and HSE06's 18%. r²SCAN's were 20 to 26% too small at three Ga, 43% at the one Zn, and up to 17% too large at three O. With semicore potentials, which we tried afterwards, its median miss was 18%. We found none at In or H, or in a film.", "series": "Quadrupole couplings: added H atoms in amorphous In–Ga–Zn oxide (In:Ga:Zn = 3:2:1)", "cell": {"name": "cell 6, site 150", "atoms_with_no_defect": "In36 Ga24 Zn12 O102", "side_Å": 13.09, "film's_density_g/cm³": 6.15}, "charge": "+1", "hydrogen_is": "a hydroxyl", "atoms_within_4_Å_of_the_defect_or_described_below,_by_their_numbers_in_this_cell,_xyz_in_Å": "H 174: 0.00 0.00 0.00; O 106: -0.65 -0.76 0.24; O 150: 0.90 1.11 -0.27; Ga 44: -2.12 0.15 0.95; Zn 64: 2.49 0.08 -0.41; Ga 59: 0.15 2.09 -1.64; O 154: -0.89 0.73 -2.43; In 19: 0.47 -2.38 1.18; O 172: -1.99 1.97 0.86; Ga 46: -0.76 -1.08 -2.74; O 124: 2.56 -1.80 0.00; O 117: 1.04 -1.21 2.78; In 5: 1.66 2.39 1.38; O 115: 0.20 1.70 2.76; O 141: 1.03 -1.52 -2.77; O 105: -1.86 -0.20 2.80; Ga 45: -0.13 -0.03 3.54; O 148: -3.44 -0.85 0.22; O 86: 3.25 0.99 1.29; O 111: -1.75 -2.46 -2.09; O 74: 0.34 -3.62 -0.51; In 22: -2.62 -2.81 -0.21; Zn 66: 2.88 -0.61 2.60; Ga 47: -1.38 2.69 2.50; O 87: -1.55 -3.29 1.55; O 163: -1.00 3.57 -1.49", "nuclei": [{"nucleus": "²H of atom 174", "is": "a hydroxyl's H", "neighbours_(and_how_many_O_each_metal_has)": "nearest O at 1.028 and 1.46 Å; its O has Ga at 1.87 Å (4 O), In at 2.18 Å (6 O)", "C_Q_MHz": {"r²SCAN": 0.137, "LAK": 0.131, "HSE06": 0.136}, "η": {"r²SCAN": 0.15, "LAK": 0.16, "HSE06": 0.15}}, {"nucleus": "¹⁷O of atom 106", "is": "a hydroxyl's O", "neighbours_(and_how_many_O_each_metal_has)": "Ga at 1.87 Å (4 O), In at 2.18 Å (6 O); H at 1.028 Å", "from_the_defect_Å": 1.03, "in_the_perfect_film": "Ga at 1.85 Å (4 O), In at 2.16 Å (6 O), Ga at 2.19 Å (5 O), In at 2.42 Å (6 O)", "moved_from_there_Å": 0.54, "in_the_perfect_film_in_r²SCAN": {"C_Q_MHz": 3.87, "η": 0.49}, "C_Q_MHz": {"r²SCAN": 4.95, "LAK": 4.85, "HSE06": 5.08}, "η": {"r²SCAN": 0.28, "LAK": 0.38, "HSE06": 0.26}}, {"nucleus": "⁷¹Ga of atom 59", "is": "the most changed metal within 4 Å", "neighbours": "O at 1.82, 1.84, 1.88 and 1.88 Å; nearest metal In at 3.26 Å", "from_the_defect_Å": 2.66, "in_the_perfect_film": "O at 1.82, 1.85, 1.86 and 1.88 Å; nearest metal Zn at 3.25 Å", "moved_from_there_Å": 0.09, "in_the_perfect_film_in_r²SCAN": {"C_Q_MHz": 15.1, "η": 0.95}, "C_Q_MHz": {"r²SCAN": 16.0, "LAK": 16.0, "HSE06": 16.4}, "η": {"r²SCAN": 0.62, "LAK": 0.61, "HSE06": 0.63}}], "other_atoms_within_4_Å": {"columns": "the atom (and its neighbours), its distance from the defect in Å, C_Q in MHz in the perfect film in r²SCAN, the same here in r²SCAN, LAK and HSE06, and η here in r²SCAN", "rows": ["O 150 (InGaZn) 1.46 4.57 -3.16 -2.98 -3.24 0.79", "Ga 44 (4 O) 2.33 -21.2 -16.2 -16.3 -17.0 0.77", "Zn 64 (4 O) 2.53 29.8 25.4 25.7 25.9 0.68", "O 154 (InGa2) 2.69 5.60 5.68 5.23 5.95 0.60", "In 19 (6 O) 2.70 279 -294 -293 -311 0.83", "O 172 (InGa2) 2.93 5.21 5.00 4.68 5.23 0.68", "Ga 46 (4 O, was 5 O) 3.04 -24.1 -16.1 -16.3 -16.8 1.00", "O 124 (In3Zn) 3.13 3.32 2.27 2.12 2.44 0.68", "O 117 (InGaZn) 3.20 5.34 4.94 4.57 5.15 0.65", "In 5 (5 O) 3.22 196 -156 -154 -165 0.82", "O 115 (In2Ga2) 3.25 2.38 2.77 2.61 2.86 0.33", "O 141 (InGa2) 3.32 4.90 5.11 4.76 5.33 0.38", "O 105 (Ga3) 3.37 6.12 5.79 5.51 5.91 0.44", "Ga 45 (4 O) 3.55 18.9 20.6 20.8 21.4 0.59", "O 148 (InGa2) 3.55 -5.12 5.39 4.93 5.65 0.80", "O 86 (In3Zn2) 3.63 -1.28 1.24 1.22 1.26 0.56", "O 111 (In2Ga, was In2Ga2) 3.67 2.21 4.32 4.11 4.47 0.54", "O 74 (In4) 3.67 3.90 4.08 3.80 4.29 0.21", "In 22 (5 O, was 6 O) 3.85 -107 143 141 150 0.65", "Zn 66 (4 O) 3.93 -21.5 -19.8 -20.1 -20.7 0.93", "Ga 47 (4 O) 3.93 -17.8 -18.0 -18.1 -18.7 0.19", "O 87 (In3Zn) 3.96 1.93 -2.40 -2.24 -2.49 0.85", "O 163 (In3Ga) 3.99 2.72 2.93 2.81 3.02 0.83"]}, "run_times": ["r²SCAN ground state, with core levels and field gradients, in VASP, 2 runs (174 to 175 atoms): 479 to 574 s each on 16 vCPUs (AMD EPYC, Intel Xeon).", "LAK ground state, with core levels and field gradients, in VASP (175 atoms): 835 s on 16 vCPUs (AMD EPYC).", "HSE06 ground state, with core levels and field gradients, in VASP (175 atoms): 4,020 s on 16 vCPUs (AMD EPYC)."]}